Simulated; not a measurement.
{"material": "amorphous SiO₂/largely crystalline HfO₂ with an oxide layer of 75% Sn and 25% Ti", "family": "dipole layers between amorphous silica and largely crystalline hafnia", "design": {"dopant": "Ti", "codopant": "Sn", "share": 75}, "added_cations_1e14_per_cm2": {"Sn": 5.44, "Ti": 1.81}, "method": "Learned potentials made this structure. NEP89 quenched the two films, and PET-MAD relaxed them, and then, with every mass set to 25 u, melted the middle of the stack at 5000 K, held it at 3200 K for 4.5 ps, cooled it to 1400 K in 9 ps and then to 100 K, and relaxed it. r²SCAN at 500 eV (PAW, Γ point, dipole correction) then relaxed it for up to 12 steps, towards 0.12 eV/Å. Atoms tagged 0 stayed where the potentials put them, and those tagged 2 moved as one body. The undoped stacks' and crystalline oxides' values were calculated beforehand in the DFT code, with the same PAW files. A threshold shift is the vacuum step of a blank, which is the same stack with a layer of HfO₂, less this stack's.", "check_against_measurements": "This method missed its check: for six elements, differences between mean shifts were 0.32 V off, where 0.25 was allowed and predicting no change gives 0.44. That supports a large change's direction, and not its size. The other quantities are unchecked. No measured shift was compared for Sn. Measured with Ti alone, in other stacks: about +0.25 V for 1 nm of its oxide (Maeng et al., Applied Physics Letters 96, 082905, 2010).", "limits": "There is no silicon channel, gate metal or fixed charge, and the layer was put at the interface by hand. The potentials have no explicit long-range electrostatics. PET-MAD's energies favour large dipoles more than r²SCAN's do, so it probably exaggerates differences between layers. The slab's free faces can set its gap. The melt's height is fixed by an assumed volume for each oxide, which the added thickness mostly repeats.", "note": "This is one small glass. Its step scatters from glass to glass by 0.6 to 1.2 V, depending on the layer, so only the mean of many is a prediction. A state's shares are as the DFT code divides it among the atoms, and another division would give other shares.", "zero_of_the_shifts": "The blank only adds HfO₂ to HfO₂, which should shift nothing, yet its vacuum step lies 0.26 ± 0.05 V from that of the stack with no layer, for an unknown cause. So the zero of these shifts is unsure by about that much, and those from the blank were mostly more negative than the measured ones. This layer's mean shift is negative from the blank and positive from the stack with no layer, so the calculation doesn't show which way it moves a threshold.", "threshold_shift_of_all_cells_V": {"mean": -0.177, "standard_error": 0.064, "cells": 120, "mean_from_the_stack_with_no_layer": 0.059}, "r2SCAN": {"vacuum_step_hafnia_less_silica_eV": -1.153, "slab_gap_eV": 2.99, "highest_filled_state_shares": {"O": 0.95, "Si": 0.0, "Hf": 0.05, "Sn": 0.0, "Ti": 0.0}, "lowest_empty_state_shares": {"O": 0.58, "Si": 0.06, "Hf": 0.02, "Sn": 0.33, "Ti": 0.02}, "threshold_shift_V": -0.542, "largest_force_left_eV_per_angstrom": 0.618, "dopants": {"Sn": {"effective_coordination_number": 4.48, "oxygen_bond_angstrom": 1.984, "share_of_its_oxygens_on_Si": 0.58, "share_of_its_oxygens_on_Hf": 0.31}, "Ti": {"effective_coordination_number": 4.29, "oxygen_bond_angstrom": 1.869, "share_of_its_oxygens_on_Si": 0.0, "share_of_its_oxygens_on_Hf": 0.6}}, "Si_O_Si_bridges": 40, "oxygens_on_one_Si": 16, "O_O_bonds": 0}, "structure_from_the_learned_potentials": {"cell_angstrom": [10.5, 10.5, 29.0], "elements": "O O O O O Si Si O O O O O O O Si O O Si O O O Si Si Si Si O O Si O O O Si O Si O O O O O O O Si O O O Si O Si O O Si Si O O Si O Si O O Si Si O O O Si O Si O O Si O Si O O O O Hf Hf O Hf Hf O O O O O O O O Hf O O Hf Hf O Hf O Hf Hf O O O Hf O Hf Hf O Hf O Hf O O O O Hf O Hf Hf O Hf O Hf O Hf O O O O O O O O O O O O O O O Hf Hf Hf O O O O O O Sn O O Sn O Sn O O Ti Sn O Ti O O O O O O Sn Sn", "tags": "000100001100000111100001011101001111100100100110101111101101001110011110211212212211111222212122211111211222112122121222111211122212112221212112111111111111111111111111", "positions_angstrom": [[8.595, 2.858, 5.084], [7.49, 2.323, 7.394], [4.572, 2.184, 7.679], [4.963, 6.475, 11.331], [8.938, 7.068, 8.336], [7.246, 3.088, 5.985], [4.482, 1.883, 6.09], [7.182, 4.684, 6.268], [7.995, 3.002, 11.726], [5.562, 10.486, 8.644], [0.291, 10.341, 7.749], [3.583, 8.041, 5.632], [9.866, 8.601, 6.043], [5.073, 6.066, 6.196], [10.054, 2.414, 5.686], [10.062, 4.405, 11.698], [1.747, 4.38, 18.269], [4.968, 1.49, 9.078], [5.392, 10.246, 14.651], [5.875, 2.416, 5.406], [7.478, 7.368, 6.234], [3.532, 6.531, 6.236], [8.811, 2.454, 8.316], [5.52, 7.965, 10.996], [6.568, 6.095, 6.771], [8.927, 3.691, 9.305], [3.597, 0.745, 9.716], [0.889, 1.623, 15.083], [2.935, 6.519, 7.757], [3.456, 4.889, 9.774], [10.207, 0.818, 5.348], [3.209, 9.513, 6.22], [4.416, 4.06, 12.153], [0.04, 8.837, 11.514], [3.456, 7.365, 13.727], [0.602, 2.56, 16.384], [8.957, 1.128, 9.234], [2.65, 5.409, 5.423], [6.499, 6.269, 8.392], [5.785, 2.488, 10.029], [4.184, 0.282, 5.844], [2.167, 3.931, 5.964], [1.424, 4.872, 14.811], [8.343, 9.506, 7.861], [10.048, 2.59, 7.296], [7.681, 6.716, 9.405], [7.092, 9.871, 16.554], [9.527, 10.202, 8.758], [7.966, 5.581, 10.547], [0.786, 3.398, 5.26], [3.853, 5.289, 11.295], [2.478, 8.532, 13.202], [10.106, 9.463, 10.099], [4.345, 8.586, 10.058], [4.97, 10.13, 13.077], [2.064, 4.099, 7.598], [4.1, 9.811, 9.048], [9.885, 7.352, 11.65], [1.741, 9.798, 5.624], [8.739, 4.181, 10.807], [8.673, 8.107, 7.067], [3.147, 9.31, 7.822], [10.142, 9.825, 12.751], [5.688, 8.879, 12.325], [10.418, 9.425, 14.324], [3.262, 2.797, 5.559], [2.335, 5.307, 8.669], [6.985, 7.909, 10.274], [7.839, 1.006, 14.561], [6.615, 0.484, 15.486], [3.363, 9.872, 13.066], [0.245, 10.005, 6.159], [3.849, 2.729, 23.849], [4.906, 2.669, 20.235], [3.971, 2.394, 18.016], [1.408, 2.728, 23.91], [8.424, 1.138, 19.838], [2.557, 4.478, 23.484], [9.057, 7.978, 21.895], [0.828, 9.807, 18.693], [10.468, 6.227, 22.385], [9.098, 9.733, 23.845], [4.927, 7.864, 18.272], [2.588, 6.209, 19.723], [5.37, 1.004, 12.385], [4.972, 9.749, 20.215], [2.243, 2.508, 20.028], [9.097, 2.732, 23.848], [6.656, 2.73, 23.902], [2.556, 0.978, 23.483], [6.337, 0.98, 22.084], [5.042, 6.447, 20.341], [7.803, 4.48, 23.477], [3.318, 4.251, 19.777], [1.407, 9.726, 23.908], [10.47, 2.73, 22.379], [9.06, 0.986, 21.892], [0.766, 2.552, 18.553], [3.621, 0.944, 19.674], [9.732, 3.964, 17.991], [4.95, 5.136, 15.134], [7.67, 6.062, 19.813], [2.556, 7.977, 23.485], [4.344, 10.332, 17.845], [10.427, 4.489, 16.078], [5.218, 6.23, 22.375], [6.332, 4.48, 22.086], [7.804, 7.979, 23.477], [6.691, 3.485, 13.806], [5.97, 2.896, 18.298], [3.809, 0.98, 21.898], [7.43, 6.496, 15.573], [6.656, 6.23, 23.901], [3.85, 9.732, 23.855], [8.881, 7.936, 19.778], [3.808, 7.984, 21.898], [3.543, 8.076, 19.786], [7.806, 0.98, 23.475], [1.085, 0.979, 22.094], [10.472, 9.728, 22.379], [10.205, 6.277, 20.13], [9.017, 4.549, 19.786], [10.107, 2.782, 20.283], [5.219, 2.73, 22.376], [4.793, 4.654, 18.503], [7.568, 3.089, 19.669], [10.256, 9.496, 20.329], [1.083, 4.48, 22.098], [1.409, 6.227, 23.916], [3.852, 6.23, 23.852], [9.801, 8.597, 18.002], [6.657, 9.731, 23.903], [10.385, 6.346, 16.878], [2.401, 9.852, 20.073], [9.054, 4.486, 21.893], [3.805, 4.484, 21.895], [9.098, 6.229, 23.857], [7.712, 9.642, 19.878], [1.085, 7.974, 22.096], [6.227, 9.541, 18.401], [5.218, 9.731, 22.38], [6.026, 6.219, 18.646], [9.199, 8.557, 14.842], [6.334, 7.981, 22.086], [6.84, 4.436, 17.186], [0.05, 2.295, 13.85], [2.526, 1.48, 14.971], [2.806, 6.341, 16.753], [8.578, 2.67, 13.769], [1.655, 8.419, 11.742], [9.892, 0.934, 18.519], [5.888, 2.82, 12.0], [1.302, 8.566, 14.319], [0.708, 5.951, 11.332], [0.996, 5.786, 9.419], [0.23, 0.159, 15.322], [6.731, 4.867, 15.388], [3.717, 1.138, 16.506], [2.457, 5.622, 12.097], [1.608, 6.341, 18.028], [6.724, 1.043, 18.65], [8.772, 4.217, 15.042], [1.944, 8.159, 18.331], [1.964, 0.874, 17.951], [7.451, 7.746, 18.07], [5.743, 1.731, 16.201], [8.752, 7.698, 16.51], [3.133, 5.804, 14.882]]}, "structure_after_r2SCAN": {"cell_angstrom": [10.5, 10.5, 29.0], "elements": "O O O O O Si Si O O O O O O O Si O O Si O O O Si Si Si Si O O Si O O O Si O Si O O O O O O O Si O O O Si O Si O O Si Si O O Si O Si O O Si Si O O O Si O Si O O Si O Si O O O O Hf Hf O Hf Hf O O O O O O O O Hf O O Hf Hf O Hf O Hf Hf O O O Hf O Hf Hf O Hf O Hf O O O O Hf O Hf Hf O Hf O Hf O Hf O O O O O O O O O O O O O O O Hf Hf Hf O O O O O O Sn O O Sn O Sn O O Ti Sn O Ti O O O O O O Sn Sn", "tags": "000100001100000111100001011101001111100100100110101111101101001110011110211212212211111222212122211111211222112122121222111211122212112221212112111111111111111111111111", "positions_angstrom": [[8.595, 2.858, 5.084], [7.49, 2.323, 7.394], [4.572, 2.184, 7.679], [5.017, 6.435, 11.321], [8.938, 7.068, 8.336], [7.246, 3.088, 5.985], [4.482, 1.883, 6.09], [7.182, 4.684, 6.268], [7.933, 3.132, 11.715], [5.555, 10.477, 8.658], [0.291, 10.341, 7.749], [3.583, 8.041, 5.632], [9.866, 8.601, 6.043], [5.073, 6.066, 6.196], [10.054, 2.414, 5.686], [10.071, 4.437, 11.646], [1.519, 4.726, 18.123], [4.95, 1.48, 9.075], [5.552, 10.151, 14.502], [5.875, 2.416, 5.406], [7.478, 7.368, 6.234], [3.532, 6.531, 6.236], [8.811, 2.454, 8.316], [5.508, 7.941, 10.941], [6.568, 6.095, 6.771], [8.902, 3.702, 9.289], [3.595, 0.723, 9.723], [0.598, 1.927, 15.047], [2.935, 6.519, 7.757], [3.447, 4.908, 9.77], [10.207, 0.818, 5.348], [3.209, 9.513, 6.22], [4.272, 4.013, 12.089], [0.006, 8.967, 11.545], [3.326, 7.684, 13.63], [0.286, 2.925, 16.293], [8.974, 1.136, 9.234], [2.65, 5.409, 5.423], [6.499, 6.269, 8.392], [5.749, 2.523, 9.99], [4.184, 0.282, 5.844], [2.167, 3.931, 5.964], [1.205, 5.213, 14.698], [8.343, 9.506, 7.861], [10.048, 2.59, 7.296], [7.683, 6.742, 9.386], [6.944, 10.162, 16.564], [9.527, 10.202, 8.758], [8.017, 5.648, 10.536], [0.786, 3.398, 5.26], [3.838, 5.318, 11.283], [2.446, 8.93, 13.149], [10.021, 9.424, 10.088], [4.316, 8.52, 10.003], [5.07, 10.194, 12.971], [2.064, 4.099, 7.598], [4.094, 9.794, 9.051], [10.02, 7.43, 11.795], [1.741, 9.798, 5.624], [8.739, 4.225, 10.775], [8.673, 8.107, 7.067], [3.147, 9.31, 7.822], [9.972, 9.968, 12.714], [5.663, 8.894, 12.224], [10.299, 9.691, 14.3], [3.262, 2.797, 5.559], [2.335, 5.307, 8.669], [6.975, 7.935, 10.229], [7.704, 1.323, 14.663], [6.414, 0.691, 15.396], [3.449, 10.182, 12.97], [0.245, 10.005, 6.159], [3.454, 3.096, 23.793], [4.562, 3.024, 20.166], [3.697, 2.727, 17.909], [1.012, 3.095, 23.854], [8.117, 1.498, 19.767], [2.162, 4.845, 23.428], [8.662, 8.344, 21.839], [0.469, 10.156, 18.596], [10.073, 6.594, 22.329], [8.703, 10.1, 23.79], [4.545, 8.253, 18.257], [2.245, 6.582, 19.624], [5.63, 1.038, 12.33], [4.607, 10.128, 20.181], [1.915, 2.921, 19.94], [8.702, 3.099, 23.792], [6.261, 3.097, 23.847], [2.161, 1.344, 23.427], [5.942, 1.347, 22.029], [4.66, 6.767, 20.278], [7.408, 4.846, 23.421], [3.015, 4.66, 19.694], [1.012, 10.093, 23.852], [10.075, 3.096, 22.324], [8.664, 1.353, 21.836], [0.443, 2.947, 18.47], [3.235, 1.336, 19.63], [9.451, 4.366, 17.916], [4.74, 5.404, 14.906], [7.316, 6.372, 19.684], [2.161, 8.343, 23.43], [3.971, 10.667, 17.851], [10.199, 4.896, 16.004], [4.823, 6.597, 22.319], [5.938, 4.847, 22.03], [7.408, 8.346, 23.422], [6.511, 3.716, 13.728], [5.669, 3.234, 18.264], [3.414, 1.347, 21.842], [7.112, 6.865, 15.685], [6.262, 6.597, 23.845], [3.455, 10.099, 23.799], [8.534, 8.286, 19.729], [3.413, 8.351, 21.842], [3.137, 8.465, 19.73], [7.411, 1.347, 23.419], [0.69, 1.346, 22.038], [10.077, 10.094, 22.323], [9.818, 6.648, 20.124], [8.698, 4.912, 19.726], [9.771, 3.136, 20.208], [4.824, 3.096, 22.32], [4.519, 5.006, 18.412], [7.249, 3.44, 19.605], [9.892, 9.858, 20.24], [0.688, 4.847, 22.042], [1.014, 6.594, 23.86], [3.457, 6.597, 23.796], [9.428, 8.909, 17.915], [6.262, 10.097, 23.847], [10.332, 6.668, 16.841], [2.01, 10.237, 20.002], [8.659, 4.852, 21.837], [3.41, 4.85, 21.84], [8.703, 6.596, 23.801], [7.356, 10.029, 19.889], [0.69, 8.341, 22.041], [5.856, 9.927, 18.472], [4.823, 10.097, 22.324], [5.64, 6.62, 18.609], [9.195, 8.668, 14.825], [5.939, 8.348, 22.03], [6.537, 4.52, 16.935], [-0.18, 2.56, 13.768], [2.223, 1.751, 14.93], [2.72, 6.727, 16.592], [8.385, 2.962, 13.793], [1.637, 8.823, 11.713], [9.566, 1.302, 18.434], [5.834, 2.902, 11.945], [1.318, 9.095, 14.307], [0.706, 5.972, 11.329], [0.998, 5.804, 9.418], [-0.093, 0.471, 15.306], [6.507, 5.193, 15.27], [3.371, 1.429, 16.48], [2.481, 5.774, 12.089], [1.439, 6.7, 17.818], [6.444, 1.39, 18.51], [8.558, 4.638, 14.912], [1.631, 8.539, 18.225], [1.626, 1.245, 17.878], [7.046, 8.175, 18.119], [5.34, 1.797, 15.967], [8.178, 8.368, 16.434], [2.932, 6.116, 14.743]]}, "run_times": ["melt and quench of 2 cells with the learned potential PET-MAD, 64 runs (168 atoms): 2,033 to 5,583 s each on 4 vCPUs (AMD EPYC, Intel Xeon).", "r²SCAN relaxation, 127 runs (168 atoms): 109 to 1,089 s each on 16 vCPUs (AMD EPYC, Intel Xeon).", "HSE06 single point, 3 runs (168 atoms): 490 to 1,494 s each on 16 vCPUs (AMD EPYC, Intel Xeon)."]}